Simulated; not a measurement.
{"formula": "Y5CoIn2", "space_group": "Pbam", "property": "magnetic ground state among collinear orders", "method": {"name": "r²SCAN", "program": "dft", "known_error": "On metals of V to Ni other than oxides and halides in our tests, it told rightly whether a magnet has a net moment or is an antiferromagnet in 82 of 96, made strong magnets' net moments 14% too large on average, and gave moments to 13 of 22 that have no magnetic order. Its competing phases and elements may have used any of our builds. Put on one zero, their energies agreed within 0.13 meV per atom in nine of ten, but about one magnetic run in fifty ended in another state."}, "notes": ["The moments are spins alone, and a site's is that within a sphere whose radius is about 0.4 of its atom's shortest bond.", "A label such as Y1 counts that element's sites, in the structure's order.", "r²SCAN puts the magnetic metals Cr, Fe and Co too low in energy beside many of their compounds, so one that has been made can seem unstable, most of all where that element is among its competing phases.", "Plain r²SCAN's moments in the antiferromagnetic metals that we tested were about right where the measured ones are large, but 1 to 2 μB too high where those are about 2 μB or less. Plain r²SCAN also gives moments, small or large, to many metals that have no magnetic order."], "caution": "Some of these results are doubtful; see the notes after them.", "structure": {"cell": {"a": 6.806, "b": 12.66, "c": 4.945}, "sites": [["Y", "2a", 0, 0, 0], ["Y", "4g", 0.1132, 0.2851, 0], ["Y", "4h", 0.1734, 0.5899, 0.5], ["Co", "2c", 0, 0.5, 0], ["In", "4h", 0.1264, 0.8465, 0.5]], "relaxed_in": "r²SCAN", "starting_structure": "a guess, made by putting other elements into a known structure and scaling its cell"}, "values": {"magnetic_order": "antiferromagnetic", "kind_of_order_is_decided_in_this_method": true, "net_moment_μB_per_formula_unit": 0.0, "site_moments_μB": {"Y1": [0.1, -0.1], "Y2": [0.1, -0.1], "Y3": [0.17, -0.17], "Co": [1.59, -1.59], "In": [0.06, -0.06]}, "list_of_orders": [{"order": "the ground state's order (spins opposed in none of the Co–Co pairs at 4.95 Å, none at 6.81 Å and all at 7.19 Å)", "energy_meV_per_magnetic_atom": -8.3}, {"order": "spins opposed in none of the Co–Co pairs at 4.95 Å, none at 6.81 Å and half at 7.19 Å", "energy_meV_per_magnetic_atom": -2.1}, {"order": "parallel spins on Co", "energy_meV_per_magnetic_atom": 0}, {"order": "spins opposed in none of the Co–Co pairs at 4.95 Å, all at 6.81 Å and half at 7.19 Å", "energy_meV_per_magnetic_atom": 7.2}, {"order": "spins opposed in all of the Co–Co pairs at 4.95 Å, none at 6.81 Å and none at 7.19 Å", "energy_meV_per_magnetic_atom": 72}]}, "ground_state": {"method": "r²SCAN", "program": "dft", "energy_above_hull_meV_per_atom": 53}, "notes_on_the_results": {"notes": ["By their coarse meshes of k-points, the list's energies can be several meV off.", "The crystal's relaxation moved far from the starting structure.", "Spins are parallel out to 6.81 Å, and opposed in all of the Co–Co pairs at 7.19 Å and in none at 8.41 Å. The spins form alternating (010) layers, 6.3 Å apart.", "This is the lowest state found from 14 collinear starts. The list's distances and energies, per Co, are from rougher runs with fewer k-points, on the structure relaxed from parallel spins. With the full k-points, and relaxed only where that promised a gain, this state lies 8.2 meV per Co below the state whose large Co spins are parallel. Relaxing this order promised next to no gain, so its structure is the one to which the parallel start relaxed. The list leaves out further states, from +78 up."]}}